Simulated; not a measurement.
{"formula": "Li5Mn2CrO8", "space_group": "C2/m", "property": "band gap", "method": {"name": "HSE06, without phonons or spin–orbit coupling", "program": "dft", "known_error": "In our tests on 44 magnetic insulators of 3d metals, HSE06 missed the measured gap, mostly an edge of absorption, by 0.7 eV on average, and was usually too wide."}, "notes": ["The remaining notes are on the crystal's structure and ground state.", "r²SCAN+U can choose the wrong magnetic order, or give one to a crystal that really has none."], "caution": "The crystal's structure or ground state is in some doubt; see the notes after the results.", "values": {"band_gap_eV": 2.4, "gap_type": null, "least_direct_gap_eV": null, "sizes_of_the_largest_moments_within_atomic_spheres_μB": {"Mn": 2.62, "Cr": 2.4}}, "structure": {"cell": {"a": 9.899, "b": 5.702, "c": 5.789, "beta": 125.3}, "sites": [["Li", "2a", 0, 0, 0], ["Li", "2b", 0, 0.5, 0], ["Li", "2c", 0, 0, 0.5], ["Li", "4e", 0.25, 0.25, 0], ["Mn", "4f", 0.25, 0.25, 0.5], ["Cr", "2d", 0, 0.5, 0.5], ["O", "4i", 0.2498, 0, 0.7217], ["O", "4i", 0.2532, 0, 0.2758], ["O", "8j", 0.0158, 0.2573, 0.2743]], "relaxed_in": "r²SCAN+U (U = 1.7 eV on Mn and 1 eV on Cr)", "starting_structure": "a calculated one from the Alexandria database"}, "ground_state": {"method": "r²SCAN+U", "program": "dft", "energy_above_hull_meV_per_atom": 49, "band_gap_eV": 0.98, "magnetic_order": "antiferromagnetic"}, "notes_on_the_results": {"notes": ["Whether the gap is direct is left open, since the calculated cell, of 32 atoms, is nearly 4 copies of a smaller one, whose bands it folds together.", "The remaining notes are on the crystal's structure and ground state.", "In its magnetic order, a distortion shifts atoms by up to 0.01 Å, which is averaged out in the structure that is given."]}, "run_times": {"this_property": ["HSE06 single point with band energies (32 atoms, 36 k-points, bands at 7 k-points, spin-polarised): 70 s on 16 vCPUs (Intel Xeon)."]}}